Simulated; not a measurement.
{"formula": "BaSn(AsO4)2", "space_group": "P-3", "property": "electronic permittivity and Born charges", "method": {"name": "HSE06 perturbation theory, with the ions held, on the structure from r²SCAN", "program": "dft", "known_error": "In our tests of HSE06 on 19 crystals without moments, the electronic permittivity was typically 2% from the measured one, and at worst 35% too low."}, "notes": ["The indices and the reflectance, at normal incidence, hold well below the gap and above the vibrations, and the polarisability is by Clausius and Mossotti's relation. A single permittivity is a mean over directions, and the single index and the reflectance follow from the mean electronic permittivity. The principal indices are listed lowest first, and the birefringence is their spread.", "Tensors have x along a and y in the plane of a and b, and a Born tensor is that of the atom at its site's listed position, with a row for each direction of the field. An element's sites are numbered in the structure's order.", "The structure's stability wasn't tested in HSE06.", "The values leave out spin–orbit coupling.", "The remaining notes are on the crystal's structure and ground state.", "The gap in r²SCAN is typically 20 to 30% too narrow, by our tests."], "caution": "The crystal's structure or ground state is in some doubt; see the notes after the results.", "values": {"electronic_permittivity": 3.03, "refractive_index": 1.74, "principal_refractive_indices": [1.738, 1.742, 1.742], "birefringence": 0.004, "reflectance_below_the_gap": 0.073, "electronic_polarisability_Å3_per_formula_unit": 17.0, "electronic_permittivity_tensor": [[3.04, 0, 0], [0, 3.04, 0], [0, 0, 3.02]], "born_charges_e": [{"site": "Ba", "mean": 2.7, "tensor": [[2.68, 0.05, 0], [-0.05, 2.68, 0], [0, 0, 2.73]]}, {"site": "Sn", "mean": 4.38, "tensor": [[4.42, 0.82, 0], [-0.82, 4.42, 0], [0, 0, 4.31]]}, {"site": "As", "mean": 3.51, "tensor": [[3.61, -0.55, 0], [0.55, 3.61, 0], [0, 0, 3.31]]}, {"site": "O1", "mean": -1.62, "tensor": [[-1.48, 0.05, 0], [-0.05, -1.48, 0], [0, 0, -1.92]]}, {"site": "O2", "mean": -1.81, "tensor": [[-1.21, -0.09, 0.04], [-0.13, -2.58, 0.66], [0.07, 0.61, -1.64]]}]}, "structure": {"cell": {"a": 5.073, "c": 7.927}, "sites": [["Ba", "1a", 0, 0, 0], ["Sn", "1b", 0, 0, 0.5], ["As", "2d", "1/3", "2/3", 0.274], ["O", "2d", "1/3", "2/3", 0.0647], ["O", "6g", 0.0359, 0.3307, 0.3392]], "relaxed_in": "r²SCAN", "starting_structure": "a calculated one from the Alexandria database"}, "ground_state": {"method": "r²SCAN", "program": "dft", "energy_above_hull_meV_per_atom": 14, "magnetic_order": "none"}, "notes_on_the_results": {"notes": ["The remaining notes are on the crystal's structure and ground state.", "The crystal lies 14 meV per atom above another structure of this formula, one from OQMD in space group C2/m."]}, "run_times": {"this_property": ["HSE06 single point (12 atoms, 18 k-points): 8 s on 16 vCPUs (Intel Xeon).", "HSE06 DFPT permittivity and Born charges with their ground state (12 atoms, 18 k-points, further k-points of its own for the field's response): 46 s on 16 vCPUs (Intel Xeon).", "Together these used 14 vCPU-minutes."]}}